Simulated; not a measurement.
{"series": "Scattering at CuAl2(100), ending in Al that lies 1.09 Å above the next layer, of Al, with roughness on the atoms' scale", "what_changes": "the roughness", "about": "These values are gathered from the members' own records, and the series may have further members that aren't given here. A pair of members is compared in the methods that have both. The methods disagree on it if two put it in opposite orders, each by more than any stated margin, and it's otherwise too close to tell if one is within that margin. Signs are counted likewise. A percentage is null where the mean size is within the margin. Agreement between methods doesn't show that they're right.", "quantities": [{"quantity": "drift_lost", "methods_and_checks": ["Plane-wave PAW DFT in the DFT code gave the probabilities with which the face reflects each Bloch state at the Fermi level of a half-infinite crystal into each other one. Boltzmann's equation then gave what that costs a current along the face, with the crystal's own band velocities and one mean free path for all states. Nothing is fitted. Structures were relaxed in r²SCAN (with rVV10 under a sheet), in cells about 1 nm wide, but for steps and ordered layers. A learned potential first relaxed any defects and roughness, and annealed or melted any cover that was laid at random, which may have ordered. All methods share those structures. Faces and their endings were chosen by their geometry, and not by their energies. drift_lost is 0 for a face that keeps every electron's velocity along it, and 1 for a diffuse one, and it passes 1 where electrons are turned back. One minus it is the specularity that gives a thick film the same resistivity under Fuchs' boundary condition on this crystal's own Fermi surface. That isn't the one that the free-electron formula would fit, nor the share that keeps its wavevector. The added resistivity times the thickness is for one such face on a film that is much thicker than the mean free path, and doesn't depend on that path. Both are means over the current's directions in the face, unless one is named. A point defect's cross-section is the rise in drift_lost over the flat bare face's, times the area for each defect. The atoms are frozen. Left out are roughness on scales beyond the cell, any conduction by surface states or by a covering layer itself, collisions while an electron lingers at the face, and a thin film's own quantised bands. This method missed its lab check. The main method differed from 14 measured rises in resistivity of thin single-crystal films, of 6 elemental metals, by a factor of 1.8 on average (all too low), with a guessed roughness or cover and the other face diffuse. In the one magnet it was over fourfold too low. It differed from 12 measured effects of covering or roughening a face by a factor of 2.0 on average, and on differences between one metal's covers did hardly better than predicting none. Nearly all of those measurements are from one laboratory. No compound has a firm check. Earlier calculations of scattering at faces missed too. For adsorbates in eight small cells, a cutoff of 570 eV, a thicker slab and a denser self-consistent mesh each moved drift_lost by at most 1.5%, four times the summed k-points by at most 3% (but one bare face's by 7%), and a deeper and finer relaxation by at most 6%. Cells 1.5 times as wide moved it by at most 3% for four rough faces and by +13% for an oxidised one, and raised four lone adsorbates' cross-sections by 0 to 23%. A smearing of 0.2 eV can itself change a face's reflections. Quantum wave packets, in tight-binding models fitted to DFT, were run on wide unrelaxed films 4 to 10 nm thick, with a lifetime of 15 fs. Their rise over the bulk's resistivity was the following multiple of this model's for the same finite film: 1.07 to 1.4 for rough Cu(111) and Cu(100), 1.4 to 1.6 for rough Rh(111), 1.6 to 2.4 for rough Mo(100), 0.8 to 0.9 for flat Cu(111), 1.2 to 1.3 for flat Rh(111), and 1.6 to 1.9 for flat Mo(100). On flat Cu(100) they gave a rise of 2 to 4%, where this model gives under 0.5%."], "members": [{"member": "flat and bare", "note": "In this cell the flat bare face is reconstructed, with its outermost atoms 0.49 Å rms off the crystal's period. It may differ in another cell or when warm.", "r²SCAN": 0.468, "PBEsol": 0.465, "LAK": 0.481}, {"member": "half of a further layer, on random sites", "note": "A whole layer of the conductor is 3.0 Å thick. In this cell the flat bare face is reconstructed, with its outermost atoms 0.49 Å rms off the crystal's period. It may differ in another cell or when warm.", "r²SCAN": 0.766, "PBEsol": 0.785, "LAK": 0.769}, {"member": "half of a further layer, as a strip between two straight steps", "note": "A whole layer of the conductor is 3.0 Å thick. Its steps are about 12.0 Å apart. In this cell the flat bare face is reconstructed, with its outermost atoms 0.30 Å rms off the crystal's period. It may differ in another cell or when warm.", "r²SCAN": 0.801, "PBEsol": 0.791, "LAK": 0.805}], "agreement": {"margin": 0.02, "all methods": {"on_each_member's_sign": {"agree": 3, "disagree": 0}, "on_each_pair's_order": {"agree": 2, "disagree": 0, "too_close_to_tell": 1}}, "PBEsol against r²SCAN": {"on_each_member's_sign": {"agree": 3, "disagree": 0}, "on_each_pair's_order": {"agree": 2, "disagree": 0, "too_close_to_tell": 1}, "mean_difference": 0.002, "mean_absolute_difference_as_percent_of_the_mean_size": 1.6, "mean_absolute_difference_in_changes_between_members_as_percent_of_their_mean_size": 8.7}, "LAK against r²SCAN": {"on_each_member's_sign": {"agree": 3, "disagree": 0}, "on_each_pair's_order": {"agree": 3, "disagree": 0}, "mean_difference": 0.00667, "mean_absolute_difference_as_percent_of_the_mean_size": 1.0, "mean_absolute_difference_in_changes_between_members_as_percent_of_their_mean_size": 3.0}}}]}